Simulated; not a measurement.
{"formula": "C7H5Br2NS", "space_group": "P2_1/c", "property": "Bader charges", "method": {"name": "r²SCAN+rVV10, with Bader's analysis of the density", "program": "our DFT code", "known_error": "In our tests on over 100 crystals, our DFT code's and VASP's mean charges of an element differed by 0.01 e in the median, and by about 0.3 e at most, in perchlorates, where our DFT code's match a calculation with all the electrons."}, "notes": ["Sites are numbered by element in the order of the structure's list, and are given only where an element's atoms differ by 0.05 e or more.", "A Bader charge is not an oxidation state: in a salt it's usually smaller, and in an alloy it also counts how the atoms share the space.", "Our own script averages the atoms' charges, and gives any maximum of the density on a bond between two like atoms of a non-metal or metalloid to those atoms.", "The remaining notes are on the crystal's structure and ground state.", "In a crystal of molecules, the gap in r²SCAN+rVV10 was typically 35 to 45% narrower than by G₀W₀ in our tests."], "values": {"mean_charges_e": {"C": 0.07, "H": 0.18, "N": -1.33, "S": 0.08, "Br": -0.05}, "charges_of_unlike_sites_e": {"C1": -0.1, "C2": 0.02, "C3": -0.09, "C4": 0.46, "C5": 0.03, "C6": -0.01, "C7": 0.17, "H1": 0.09, "H2": 0.1, "H3": 0.08, "H4": 0.48, "H5": 0.13}, "mean_basin_volumes_Å3": {"C": 10.1, "H": 5.5, "N": 13.5, "S": 31.4, "Br": 35.1}}, "structure": {"cell": {"a": 7.847, "b": 7.905, "c": 14.184, "beta": 99.6}, "sites": [["C", "4e", 0.0211, 0.08, 0.364], ["C", "4e", 0.0477, 0.2086, 0.0211], ["C", "4e", 0.1137, 0.7491, 0.0294], ["C", "4e", 0.1309, 0.6463, 0.111], ["C", "4e", 0.1831, 0.1188, 0.4145], ["C", "4e", 0.1953, 0.2274, 0.4921], ["C", "4e", 0.3989, 0.7318, 0.2064], ["H", "4e", 0.0568, 0.129, 0.0839], ["H", "4e", 0.2974, 0.0666, 0.392], ["H", "4e", 0.3211, 0.2396, 0.0314], ["H", "4e", 0.3215, 0.0132, 0.6872], ["H", "4e", 0.3548, 0.6396, 0.6884], ["N", "4e", 0.2919, 0.6104, 0.1676], ["S", "4e", 0.4151, 0.2014, 0.2218], ["Br", "4e", -0.0043, 0.0665, 0.7424], ["Br", "4e", 0.3112, 0.6766, 0.4799]], "relaxed_in": "r²SCAN+rVV10", "starting_structure": "a measured one from the Crystallography Open Database"}, "ground_state": {"method": "r²SCAN+rVV10", "program": "our DFT code", "energy_above_hull_meV_per_atom": 305, "magnetic_order": "none"}, "notes_on_the_results": {"notes": ["The remaining notes are on the crystal's structure and ground state.", "Its volume ends 6% smaller than in the measured structure from which it began. The calculation leaves out thermal and zero-point expansion."]}, "run_times": {"this_property": ["Our DFT code, r²SCAN+rVV10 single point with Bader charges (64 atoms, 48 k-points): 82 s on 16 vCPUs (Intel Xeon)."]}}